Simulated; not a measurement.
{"formula": "RbCr(C2O4)2·2H2O", "space_group": "C2/m", "property": "refractive index and optical absorption", "method": {"name": "r²SCAN+U by independent particles, moved to HSE06's gap, without excitons, local fields, phonons or spin–orbit coupling", "program": "dft", "known_error": "We have no test on magnets, and in our tests on 54 other crystals with direct gaps over 1.2 eV, it missed the refractive index measured below the gap by 3% on average."}, "notes": ["In a magnet one shift for all transitions is crude, and those within an ion's own shell, which colour many such crystals, are missing.", "The onsets share the error of HSE06's gap. In our tests on 44 magnetic insulators of 3d metals, HSE06 missed the measured gap, mostly an edge of absorption, by 0.7 eV on average, and was usually too wide.", "Coordinates of k are in the reciprocal axes of the conventional cell.", "The remaining notes are on the crystal's structure and ground state.", "In our tests on oxides, the gap in r²SCAN with a U missed measured ones by 0.5 eV on average, and was about as often too wide as too narrow.", "r²SCAN+U can choose the wrong magnetic order, or give one to a crystal that really has none."], "caution": "The crystal's structure or ground state is in some doubt; see the notes after the results.", "structure": {"cell": {"a": 6.648, "b": 7.22, "c": 10.214, "beta": 91.55}, "sites": [["Rb", "2a", 0, 0, 0], ["Cr", "2d", 0, 0.5, 0.5], ["H", "8j", 0.1521, 0.1122, 0.4028], ["C", "8j", 0.129, 0.3922, 0.2541], ["O", "4i", 0.2107, 0, 0.4444], ["O", "8j", 0.064, 0.3204, 0.3622], ["O", "8j", 0.1883, 0.3047, 0.1612]], "relaxed_in": "r²SCAN+U (U = 1 eV on Cr)", "starting_structure": "a measured one from the Crystallography Open Database"}, "values": {"refractive_index_at_long_wavelengths": 1.58, "electronic_permittivity": 2.49, "refractive_index_at_589_nm": 1.6, "refractive_index_at_589_nm_by_polarisation": {"at 23° from a": 1.44, "along b": 1.57, "at 21° from c": 1.77}, "birefringence_at_long_wavelengths": 0.308, "birefringence_at_589_nm": 0.332, "abbe_number": 43, "onset_of_direct_absorption_at_1_per_μm_eV": 5.3, "onset_above_band_gap_eV": 0.31, "onset_of_direct_absorption_at_10_per_μm_eV": 5.54, "direct_absorption_at_589_nm_per_μm": 0, "efficiency_of_an_ideal_solar_cell_0.5_μm_thick_by_direct_absorption_percent": 0.0}, "ground_state": {"method": "r²SCAN+U", "program": "dft", "energy_above_hull_meV_per_atom": 46, "magnetic_order": "ferromagnetic", "kind_of_order_is_decided_in_this_method": false}, "notes_on_the_results": {"notes": ["Every transition is moved up by 1.44 eV, which makes the least direct gap 5.13 eV, as in HSE06. The band gap in HSE06 is 4.99 eV, and without a phonon or the flip of a spin nothing is absorbed between the two.", "The transition across r²SCAN+U's least direct gap, at the zone-boundary point k = (0, 1, 0.5), is forbidden or nearly so: its Kane energy 2|p|²/m is under 0.01 eV. The first transition at that point whose mean Kane energy is 1 eV or more lies 1.24 eV higher.", "Some polarisation reaches 1 per μm at 5.22 eV, and at 5.46 eV all of them do, a spread of 0.24 eV. The first polarisation lies along b and the last along b, 0° apart. In between, the strongest absorption falls back to 1.0 per μm, at 5.29 eV.", "Up to 12 eV, the mean ε₂, smoothed, has 7 peaks, of which the lowest in energy and the most prominent are 0.85 at 5.6 eV, 1.9 at 6.4 eV, 2.6 at 7.0 eV and 2.8 at 9.7 eV.", "The remaining notes are on the crystal's structure and ground state.", "The magnetic order is undecided, since the lowest states are too close to rank with confidence.", "The gap depends on the order: in r²SCAN+U and on the same k-points, another state, with opposed spins and no net moment, has a gap that is 0.08 eV wider."]}, "run_times": {"this_property": ["HSE06 single point with band energies (20 atoms, 30 k-points, bands at 6 k-points, spin-polarised): 37 s on 16 vCPUs (AMD EPYC).", "r²SCAN+U single point with independent-particle optics, 2 runs (20 atoms, 192 k-points, spin-polarised): 31 s (1 k-point for the optics, 39 empty bands) and 7.7 min (61 empty bands) on 16 vCPUs (AMD EPYC).", "Together these used 2.4 vCPU-hours."]}}